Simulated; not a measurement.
{"material": "amorphous SiO₂/largely crystalline HfO₂ with an oxide layer of 50% Sn and 50% Te", "family": "dipole layers between amorphous silica and largely crystalline hafnia", "design": {"dopant": "Sn", "codopant": "Te", "share": 50}, "added_cations_1e14_per_cm2": {"Sn": 3.63, "Te": 3.63}, "method": "Learned potentials made this structure. NEP89 quenched the two films, and PET-MAD relaxed them, and then, with every mass set to 25 u, melted the middle of the stack at 5000 K, held it at 3200 K for 4.5 ps, cooled it to 1400 K in 9 ps and then to 100 K, and relaxed it. r²SCAN at 500 eV (PAW, Γ point, dipole correction) then relaxed it for up to 12 steps, towards 0.12 eV/Å. Atoms tagged 0 stayed where the potentials put them, and those tagged 2 moved as one body. The undoped stacks' and crystalline oxides' values were calculated beforehand in the DFT code, with the same PAW files. A threshold shift is the vacuum step of a blank, which is the same stack with a layer of HfO₂, less this stack's.", "check_against_measurements": "This method missed its check: for six elements, differences between mean shifts were 0.32 V off, where 0.25 was allowed and predicting no change gives 0.44. That supports a large change's direction, and not its size. The other quantities are unchecked. No measured shift was compared for Sn. No measured shift was compared for Te.", "limits": "There is no silicon channel, gate metal or fixed charge, and the layer was put at the interface by hand. The potentials have no explicit long-range electrostatics. PET-MAD's energies favour large dipoles more than r²SCAN's do, so it probably exaggerates differences between layers. The slab's free faces can set its gap. The melt's height is fixed by an assumed volume for each oxide, which the added thickness mostly repeats.", "note": "This is one small glass. Its step scatters from glass to glass by 0.6 to 1.2 V, depending on the layer, so only the mean of many is a prediction. A state's shares are as the DFT code divides it among the atoms, and another division would give other shares.", "zero_of_the_shifts": "The blank only adds HfO₂ to HfO₂, which should shift nothing, yet its vacuum step lies 0.26 ± 0.05 V from that of the stack with no layer, for an unknown cause. So the zero of these shifts is unsure by about that much, and those from the blank were mostly more negative than the measured ones.", "threshold_shift_of_all_cells_V": {"mean": -0.39, "standard_error": 0.078, "cells": 126, "mean_from_the_stack_with_no_layer": -0.134}, "r2SCAN": {"vacuum_step_hafnia_less_silica_eV": -0.41, "slab_gap_eV": 1.919, "highest_filled_state_shares": {"Si": 0.0, "O": 0.9, "Hf": 0.04, "Sn": 0.05, "Te": 0.0}, "lowest_empty_state_shares": {"Si": 0.03, "O": 0.65, "Hf": 0.03, "Sn": 0.07, "Te": 0.22}, "threshold_shift_V": -1.442, "largest_force_left_eV_per_angstrom": 0.44, "dopants": {"Sn": {"effective_coordination_number": 4.45, "oxygen_bond_angstrom": 2.061, "share_of_its_oxygens_on_Si": 0.47, "share_of_its_oxygens_on_Hf": 0.29}, "Te": {"effective_coordination_number": 3.74, "oxygen_bond_angstrom": 1.925, "share_of_its_oxygens_on_Si": 0.2, "share_of_its_oxygens_on_Hf": 0.47}}, "Si_O_Si_bridges": 43, "oxygens_on_one_Si": 10, "O_O_bonds": 0}, "structure_from_the_learned_potentials": {"cell_angstrom": [10.5, 10.5, 30.0], "elements": "Si Si Si O O O O O Si O O O O O O O O O Si O Si O O O Si O O O O O Si O Si O O Si Si O Si Si Si O O O Si O O O Si O O Si O Si Si O O O O O O O O Si O O O Si Si O Si Si Hf O O Hf Hf O Hf O O O O O O Hf O Hf O Hf Hf O O Hf Hf O O O O Hf O O Hf O O O O Hf Hf Hf O Hf O O O O O Hf O O O O O Hf O Hf Hf O Hf O O O Hf O Hf O O O O O Hf O O O O O O O Sn Te Sn O O O O O Te O O O Te Te O O Sn O Sn O", "tags": "101000110010010110110100101010110101100011110110011011010001100101011000122122212221121222221212122211121121112211112121112121221111222221211121111111111111111111111111", "positions_angstrom": [[5.433, 9.529, 10.82], [5.356, 6.507, 6.048], [5.563, 1.528, 9.358], [4.18, 5.397, 5.887], [1.628, 4.806, 5.815], [1.114, 8.47, 7.982], [4.558, 2.08, 10.507], [6.098, 3.891, 11.65], [8.049, 5.33, 6.26], [6.78, 2.412, 8.713], [9.748, 1.01, 14.835], [6.089, 2.103, 6.196], [2.906, 4.525, 8.111], [3.492, 4.123, 12.638], [0.042, 10.028, 6.183], [9.355, 2.291, 12.628], [5.226, 6.113, 12.591], [6.75, 5.894, 5.455], [2.964, 5.579, 9.338], [7.13, 10.436, 14.655], [1.043, 8.726, 6.39], [5.448, 8.117, 9.994], [2.514, 9.02, 5.831], [9.442, 9.755, 8.516], [0.687, 1.681, 9.688], [4.476, 9.098, 7.734], [2.315, 8.438, 12.726], [7.927, 3.803, 6.768], [0.368, 10.206, 12.724], [8.487, 1.21, 6.965], [0.377, 4.696, 10.618], [2.128, 1.087, 10.079], [0.017, 8.71, 9.14], [0.402, 4.888, 12.209], [3.513, 2.834, 6.174], [3.378, 1.105, 11.1], [9.71, 0.715, 12.155], [0.571, 7.324, 5.729], [4.574, 1.642, 6.547], [4.758, 7.742, 8.568], [3.124, 2.841, 13.63], [10.047, 0.969, 10.574], [6.211, 0.13, 9.898], [3.942, 10.083, 11.046], [0.358, 5.767, 6.168], [0.755, 3.235, 10.091], [0.712, 8.846, 10.595], [5.62, 6.753, 7.631], [9.351, 6.058, 8.694], [1.552, 5.692, 10.096], [9.394, 5.018, 9.952], [4.083, 9.208, 6.153], [4.162, 5.156, 10.34], [0.43, 5.899, 13.497], [9.804, 0.37, 7.387], [9.53, 7.462, 9.405], [4.896, 7.964, 5.429], [0.142, 5.61, 7.789], [4.504, 1.344, 8.152], [8.4, 10.28, 12.264], [10.421, 7.383, 12.859], [0.369, 1.413, 8.092], [4.37, 0.25, 5.73], [4.728, 4.707, 11.791], [9.456, 5.36, 5.433], [6.385, 1.392, 12.592], [3.315, 7.041, 8.734], [0.818, 8.699, 12.24], [7.0, 10.472, 13.061], [8.207, 6.273, 7.58], [3.06, 4.377, 6.488], [7.349, 2.369, 7.177], [6.337, 7.634, 19.2], [9.876, 5.214, 24.515], [6.379, 8.021, 24.57], [8.126, 10.193, 20.417], [1.13, 9.172, 24.139], [9.878, 10.464, 24.516], [8.127, 3.922, 24.144], [8.149, 1.026, 18.901], [1.128, 7.703, 22.749], [1.126, 5.178, 22.557], [2.877, 5.215, 24.511], [4.593, 1.191, 19.038], [4.982, 3.742, 18.609], [2.878, 1.339, 23.041], [8.131, 8.769, 18.889], [8.13, 9.172, 24.144], [6.375, 2.772, 24.571], [6.377, 1.336, 23.046], [1.127, 3.923, 24.139], [8.125, 2.451, 22.757], [9.614, 2.594, 16.823], [2.879, 6.589, 23.041], [8.11, 4.917, 20.422], [4.636, 10.428, 22.558], [6.364, 9.094, 20.664], [2.879, 8.025, 24.566], [4.633, 5.179, 22.559], [4.628, 3.922, 24.141], [9.871, 3.8, 20.703], [2.831, 6.337, 20.889], [1.114, 10.156, 20.43], [8.129, 7.702, 22.755], [6.366, 7.446, 17.071], [7.898, 2.86, 14.861], [8.127, 5.175, 22.561], [2.951, 7.653, 19.204], [9.785, 7.634, 19.188], [2.734, 2.26, 19.038], [4.63, 7.703, 22.753], [9.876, 1.336, 23.043], [2.897, 9.071, 20.696], [6.401, 2.129, 17.01], [10.124, 7.117, 17.082], [6.383, 6.348, 20.899], [8.127, 10.426, 22.561], [6.439, 2.321, 19.191], [6.377, 5.213, 24.518], [9.865, 1.116, 20.88], [6.093, 9.283, 12.306], [1.682, 3.022, 14.323], [1.126, 10.428, 22.557], [9.843, 2.372, 19.143], [9.881, 8.024, 24.567], [4.607, 10.238, 20.419], [4.632, 9.172, 24.141], [1.126, 2.451, 22.75], [1.151, 4.842, 20.444], [3.022, 1.57, 12.592], [6.42, 1.091, 20.904], [9.918, 6.344, 20.828], [6.379, 6.586, 23.045], [4.628, 2.453, 22.751], [9.877, 6.587, 23.042], [6.378, 10.462, 24.52], [2.879, 10.465, 24.509], [5.597, 5.003, 15.908], [2.876, 2.775, 24.565], [10.112, 5.0, 14.628], [4.678, 4.928, 20.362], [2.822, 1.065, 20.918], [9.878, 2.774, 24.568], [9.839, 9.077, 20.714], [8.058, 6.257, 18.921], [8.127, 3.533, 18.927], [7.963, 4.987, 13.097], [6.99, 7.118, 14.515], [7.416, 3.034, 12.898], [7.102, 6.6, 12.712], [3.326, 7.625, 14.306], [1.023, 3.522, 18.868], [2.558, 7.314, 16.958], [1.091, 1.0, 18.912], [1.099, 8.651, 18.997], [4.383, 2.724, 14.626], [7.155, 6.029, 16.236], [1.261, 6.124, 18.86], [4.608, 8.847, 18.868], [4.616, 6.36, 18.996], [1.16, 6.05, 16.878], [8.162, 1.212, 16.003], [1.79, 6.226, 14.335], [3.026, 2.665, 17.12], [4.797, 3.219, 16.541], [6.361, 3.788, 20.712], [10.288, 2.967, 14.882], [2.958, 3.782, 20.46]]}, "structure_after_r2SCAN": {"cell_angstrom": [10.5, 10.5, 30.0], "elements": "Si Si Si O O O O O Si O O O O O O O O O Si O Si O O O Si O O O O O Si O Si O O Si Si O Si Si Si O O O Si O O O Si O O Si O Si Si O O O O O O O O Si O O O Si Si O Si Si Hf O O Hf Hf O Hf O O O O O O Hf O Hf O Hf Hf O O Hf Hf O O O O Hf O O Hf O O O O Hf Hf Hf O Hf O O O O O Hf O O O O O Hf O Hf Hf O Hf O O O Hf O Hf O O O O O Hf O O O O O O O Sn Te Sn O O O O O Te O O O Te Te O O Sn O Sn O", "tags": "101000110010010110110100101010110101100011110110011011010001100101011000122122212221121222221212122211121121112211112121112121221111222221211121111111111111111111111111", "positions_angstrom": [[5.439, 9.558, 10.846], [5.356, 6.507, 6.048], [5.558, 1.533, 9.353], [4.18, 5.397, 5.887], [1.628, 4.806, 5.815], [1.114, 8.47, 7.982], [4.521, 2.066, 10.481], [6.006, 3.877, 11.519], [8.049, 5.33, 6.26], [6.78, 2.412, 8.713], [9.566, 1.005, 14.967], [6.089, 2.103, 6.196], [2.906, 4.525, 8.111], [3.419, 4.229, 12.556], [0.042, 10.028, 6.183], [9.443, 2.312, 12.648], [5.309, 6.143, 12.476], [6.75, 5.894, 5.455], [2.948, 5.59, 9.311], [7.038, 10.694, 14.786], [1.043, 8.726, 6.39], [5.442, 8.142, 10.009], [2.514, 9.02, 5.831], [9.442, 9.755, 8.516], [0.678, 1.667, 9.672], [4.476, 9.098, 7.734], [2.298, 8.495, 12.751], [7.927, 3.803, 6.768], [0.391, 10.261, 12.719], [8.487, 1.21, 6.965], [0.388, 4.681, 10.55], [2.099, 0.998, 9.995], [0.017, 8.71, 9.14], [0.415, 4.884, 12.135], [3.513, 2.834, 6.174], [3.333, 1.087, 11.026], [9.732, 0.729, 12.143], [0.571, 7.324, 5.729], [4.574, 1.642, 6.547], [4.758, 7.742, 8.568], [3.027, 2.895, 13.461], [9.992, 1.007, 10.561], [6.215, 0.148, 9.915], [3.941, 10.085, 11.076], [0.358, 5.767, 6.168], [0.809, 3.217, 10.071], [0.723, 8.916, 10.573], [5.62, 6.753, 7.631], [9.351, 6.058, 8.694], [1.532, 5.714, 10.054], [9.393, 4.972, 9.907], [4.083, 9.208, 6.153], [4.164, 5.196, 10.28], [0.357, 5.968, 13.345], [9.804, 0.37, 7.387], [9.543, 7.45, 9.433], [4.896, 7.964, 5.429], [0.142, 5.61, 7.789], [4.504, 1.344, 8.152], [8.426, 10.325, 12.412], [10.381, 7.436, 12.713], [0.369, 1.413, 8.092], [4.37, 0.25, 5.73], [4.696, 4.771, 11.732], [9.456, 5.36, 5.433], [6.447, 1.457, 12.541], [3.315, 7.041, 8.734], [0.832, 8.751, 12.208], [7.001, 10.568, 13.135], [8.207, 6.273, 7.58], [3.06, 4.377, 6.488], [7.349, 2.369, 7.177], [6.218, 7.817, 18.624], [9.775, 5.411, 23.94], [6.278, 8.218, 23.995], [8.049, 10.286, 19.854], [1.029, 9.369, 23.564], [9.777, 10.661, 23.941], [8.026, 4.119, 23.569], [8.126, 1.039, 17.83], [1.027, 7.9, 22.174], [1.025, 5.375, 21.982], [2.776, 5.412, 23.936], [4.492, 1.455, 18.489], [5.118, 4.06, 18.04], [2.777, 1.536, 22.466], [8.052, 8.89, 18.339], [8.029, 9.368, 23.569], [6.274, 2.969, 23.996], [6.276, 1.532, 22.471], [1.026, 4.12, 23.564], [8.024, 2.648, 22.182], [9.442, 2.909, 16.518], [2.778, 6.786, 22.466], [8.019, 5.087, 19.903], [4.535, 10.625, 21.983], [6.261, 9.27, 20.092], [2.778, 8.222, 23.991], [4.532, 5.376, 21.984], [4.527, 4.119, 23.566], [9.808, 3.99, 20.188], [2.756, 6.529, 20.323], [1.022, 10.332, 19.86], [8.028, 7.898, 22.18], [6.324, 7.574, 16.525], [7.881, 3.069, 14.619], [8.026, 5.372, 21.986], [2.843, 7.845, 18.64], [9.738, 7.783, 18.617], [2.617, 2.467, 18.525], [4.529, 7.9, 22.178], [9.775, 1.533, 22.469], [2.798, 9.262, 20.119], [6.363, 2.252, 16.545], [10.062, 7.185, 16.517], [6.304, 6.535, 20.301], [8.026, 10.623, 21.986], [6.304, 2.561, 18.753], [6.276, 5.41, 23.943], [9.638, 1.263, 20.218], [6.111, 9.379, 12.354], [1.609, 3.058, 14.216], [1.025, 10.625, 21.982], [9.836, 2.601, 18.64], [9.78, 8.221, 23.992], [4.497, 10.425, 19.842], [4.53, 9.369, 23.567], [1.025, 2.648, 22.175], [1.074, 5.059, 19.928], [2.853, 1.632, 12.451], [6.435, 1.24, 20.268], [9.788, 6.515, 20.245], [6.278, 6.783, 22.47], [4.527, 2.65, 22.176], [9.776, 6.784, 22.468], [6.277, 10.659, 23.945], [2.778, 10.662, 23.934], [5.742, 5.129, 15.358], [2.775, 2.972, 23.99], [10.001, 5.083, 14.449], [4.588, 5.18, 19.847], [2.716, 1.25, 20.328], [9.777, 2.971, 23.993], [9.754, 9.224, 20.162], [7.951, 6.344, 18.3], [8.02, 3.578, 18.514], [8.068, 5.051, 12.614], [7.271, 7.208, 14.123], [7.396, 3.151, 12.689], [7.162, 6.667, 12.354], [3.348, 7.7, 14.337], [0.933, 3.754, 18.338], [2.451, 7.4, 16.448], [0.996, 1.217, 18.355], [0.994, 8.881, 18.404], [4.358, 2.686, 14.356], [7.277, 6.159, 15.884], [1.143, 6.366, 18.373], [4.508, 9.068, 18.281], [4.499, 6.571, 18.427], [1.068, 6.073, 16.396], [8.026, 1.564, 15.912], [1.7, 6.281, 14.222], [2.97, 3.216, 16.712], [4.774, 3.549, 16.094], [6.23, 3.968, 20.25], [10.184, 3.046, 14.577], [2.906, 3.989, 19.872]]}, "run_times": ["melt and quench of 2 cells with the learned potential PET-MAD, 64 runs (168 atoms): 2,907 to 5,144 s each on 4 vCPUs (AMD EPYC).", "r²SCAN relaxation, 128 runs (168 atoms): 144 to 926 s each on 16 vCPUs (AMD EPYC, Intel Xeon).", "HSE06 single point, 4 runs (168 atoms): 432 to 620 s each on 16 vCPUs (AMD EPYC)."]}